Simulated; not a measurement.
{"formula": "Ba6Sb2AsN", "space_group": "P2_1/c", "property": "Bader charges", "method": {"name": "r²SCAN+rVV10, with Bader's analysis of the density", "program": "our DFT code", "known_error": "In our tests on over 100 crystals, our DFT code's and VASP's mean charges of an element differed by 0.01 e in the median, and by about 0.3 e at most, in perchlorates, where our DFT code's match a calculation with all the electrons."}, "notes": ["A Bader charge is not an oxidation state: in a salt it's usually smaller, and in an alloy it also counts how the atoms share the space.", "Our own script averages the atoms' charges, and gives any maximum of the density on a bond between two like atoms of a non-metal or metalloid to those atoms.", "The values leave out spin–orbit coupling.", "The remaining notes are on the crystal's structure and ground state.", "Without spin–orbit coupling, a narrow gap in r²SCAN+rVV10 of a compound of Sb, Te, Hg or Tl can be too wide as well as too narrow."], "values": {"mean_charges_e": {"Ba": 1.26, "Sb": -1.89, "As": -1.87, "N": -1.9}, "mean_basin_volumes_Å3": {"Ba": 31.8, "Sb": 63.0, "As": 43.8, "N": 21.8}}, "structure": {"cell": {"a": 7.94, "b": 8.379, "c": 13.939, "beta": 124.43}, "sites": [["Ba", "4e", 0.1788, 0.0312, 0.2678], ["Ba", "4e", 0.2589, 0.6818, 0.0454], ["Ba", "4e", 0.3707, 0.2134, 0.0492], ["Sb", "4e", 0.2698, 0.0632, 0.7503], ["As", "2a", 0, 0, 0], ["N", "2d", 0.5, 0, 0.5]], "relaxed_in": "r²SCAN+rVV10", "starting_structure": "a calculated one from the Alexandria database"}, "ground_state": {"method": "r²SCAN+rVV10", "program": "our DFT code", "energy_above_hull_meV_per_atom": 82, "magnetic_order": "none"}, "run_times": {"this_property": ["Our DFT code, r²SCAN+rVV10 single point with Bader charges (20 atoms, 60 k-points): 29 s on 16 vCPUs (AMD EPYC)."]}}